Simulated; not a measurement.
{"step": "CH3C(CH)CH3* → CH3C(C)CH3* + H*", "face": "β-Mo₂N(001)", "about": "Part of a network of reactions for the thermal atomic layer deposition of Mo2N on itself. The slab was cut from the crystal at rev-vdW-DF2's lattice (a = 4.244, c = 7.987 Å), and is 10.3 Å thick, with its lowest 67% of atoms held and Mo and N outermost. In rev-vdW-DF2 it had the lowest surface energy of 12 endings with the film's own formula, of 8 low-index faces that aren't polar, each in its smallest cell. In rev-vdW-DF2's tests of this slab with Cl, CO and an adatom, a finer k-mesh than the energies' moved an energy of adsorption by up to 0.03 eV (1.3%), a wider cell (where the site was the same) by 0.01 eV (0.4%), and more held layers by 0.01 eV (0.6%), where the percentages are of those energies' mean size. In rev-vdW-DF2 3.5% of the bulk crystal's phonon modes are imaginary, down to 125i cm⁻¹, so it may distort, though this slab didn't. By that functional's static energies this ending would take up more N wherever the film is stable, so a lone fragment here binds to a face that would probably be partly covered. Vibrations are taken on a rigid slab, so by the reduced mass the stretch of a bond to one of its N, other than H's, can be a quarter or more too low. The film is taken to be this form of the crystal, though it may grow in another, or be amorphous.", "method": "Plane-wave PAW DFT in our DFT code. rev-vdW-DF2 made the structures and vibrations, from starts that learned potentials proposed, and r²SCAN+rVV10, optB88-vdW and RPBE are single points on those structures. optB88-vdW is close kin to rev-vdW-DF2, so their agreement shows little, and RPBE has no dispersion, so it binds large fragments too weakly. A star marks what is adsorbed. Each fragment is alone in its cell on a clean face, where a film that grows is crowded and rough. Energies are electronic, with no zero-point energy unless they say so. The slab is Mo72N36, with its lowest 72 atoms held, in a cell of 1.08 nm² by 27.5 Å, with a dipole correction. Its k-mesh is 2×2 shifted for structures and 3×3 shifted for energies, which are extrapolated from a Gaussian smearing of 0.2 eV. Each energy had a search for lower electronic states. rev-vdW-DF2's also tested for a magnet, and the other methods have spin only where it found one. Wavenumbers are with the slab held still, so by the reduced mass the stretch of a bond to one of its atoms is too low, by up to about half where that atom is much the lighter. Reactants and products are each at their lowest found, and apart, from runs that aren't among those timed here. Atoms count as bonded within 1.22 times the sum of their covalent radii plus 0.1 Å, and hollows of different stacking aren't told apart.", "search": "The learned potential PET-MAD began 18 scans and 40 guesses with the bonds half made, and refined the lowest, which it also tried at 24 other places. Another learned potential climbed from 32 copies of the lowest tops. DFT tried 4 of the lowest paths, and a lower one may exist. Moves between sites and conformers are taken to be faster than the step. One calculator jumped between all these structures, which is the likely cause of any warning on its trajectory's energy.", "known_errors": ["Against 15 barriers of small molecules on Ru, Rh, Ir and NiAl, derived from measurements (three are those of functionals that match molecular beams, one of them RPBE), the mean absolute error was 0.41 eV (46% of the mean size) in rev-vdW-DF2, 0.50 (55%) in r²SCAN+rVV10, 0.35 (39%) in optB88-vdW and 0.16 (18%) in RPBE. On average rev-vdW-DF2 put the 7 from the gas 0.56 eV (77%) too low, the 5 splittings on the surface 0.29 eV (31%) too low and the 3 recombinations 0.28 eV (22%) too high. In rev-vdW-DF2, 29 differences between them of over 0.2 eV (0.87 on average) were 58% off, and 86% had the right sign. So rev-vdW-DF2 missed our pass mark (0.2 eV and 25%, with differences under 50% off and 85% right in sign). RPBE met it. Trends between faces are barely tested. No measured case had a halogen, a precursor or a large ligand, or was on Mo or a silicide.", "A random 162 steps were searched again on PET-MAD alone, about three times as hard and from another seed. In rev-vdW-DF2 its top was over 0.1 eV lower (about 14% of a typical barrier) in 24, and that much higher in 11. Only 10 of the lower ones were converged saddles that lead to the products, and those were at most 0.5 eV lower.", "As a test of the program alone, VASP made r²SCAN+rVV10 single points on the same structures for 1099 steps of smaller fragments without spin. Its barriers differed from our DFT code's by a mean 0.004 eV (0.6% of their mean size), and by at most 0.03."], "outcome": "The top is a saddle that was converged on DFT's forces, with a negative curvature along its mode. DFT relaxations from its two sides gave the structures before and after it. Those could stop at 0.05 eV/Å, so either may be a shelf and no true minimum.", "top_above_the_reactants_eV": {"rev-vdW-DF2": 0.19, "r²SCAN+rVV10": 0.22, "optB88-vdW": 0.22, "RPBE": 0.21, "range": "0.03 eV, 14% of their mean size (0.03 eV without RPBE)"}, "reaction_energy_eV": {"rev-vdW-DF2": -0.48, "r²SCAN+rVV10": -0.41, "optB88-vdW": -0.41, "RPBE": -0.5, "range": "0.09 eV, 20% of their mean size (0.07 eV without RPBE)", "signs": "agree"}, "rates": {"about": "By transition-state theory, at kT/h over the highest in free energy of the top and the two sides, with no tunnelling, diffusion or count of equivalent paths. Where two fragments meet, a constant is per site, and is to be multiplied by both coverages. The adsorbate's atoms vibrate harmonically on a rigid slab, with imaginary modes and those under 50 cm⁻¹ raised to that, which understates the entropy of what is loosely bound.", "°C": [200, 300, 400], "forward": {"rev-vdW-DF2_zero_point_change_to_the_top_eV": -0.09, "rev-vdW-DF2_prefactor_over_the_top_at_300_°C_per_s": "1.2e+13", "log10_rate_constant_per_s": {"rev-vdW-DF2": [11.9, 12.2, 12.4], "r²SCAN+rVV10": [11.6, 11.9, 12.2], "optB88-vdW": [11.6, 11.9, 12.2], "RPBE": [11.8, 12.1, 12.3], "range": [0.3, 0.3, 0.2], "range_without_RPBE": [0.3, 0.3, 0.2]}}, "backward": {"rev-vdW-DF2_zero_point_change_to_the_top_eV": 0.04, "rev-vdW-DF2_prefactor_over_the_top_at_300_°C_per_s": "3.3e+12", "log10_rate_constant_per_s": {"rev-vdW-DF2": [4.9, 6.2, 7.2], "r²SCAN+rVV10": [5.4, 6.6, 7.5], "optB88-vdW": [5.3, 6.6, 7.5], "RPBE": [4.5, 5.9, 6.9], "range": [0.9, 0.7, 0.6], "range_without_RPBE": [0.5, 0.4, 0.3]}}}, "in_rev-vdW-DF2": {"apart": {"CH3C(CH)CH3*": "C to 3 Mo; H to 1 Mo (×2); C to 1 Mo", "CH3C(C)CH3*": "C to 4 Mo; C to 1 Mo", "H*": "H to 4 Mo"}, "along_the_path": {"before": {"eV_against_the_top_on_the_structures_mesh": -0.19, "parting_C1–H2_Å": 1.2, "bonded": "C to 3 Mo; H to 1 Mo (×2); C to 1 Mo"}, "top": {"eV_against_the_top_on_the_structures_mesh": 0.0, "parting_C1–H2_Å": 1.6, "bonded": "C to 3 Mo; H to 1 Mo; C to 1 Mo"}, "after": {"eV_against_the_top_on_the_structures_mesh": -0.25, "parting_C1–H2_Å": 2.51, "bonded": "C to 4 Mo; H to 1 Mo; C to 1 Mo"}}, "at_the_top": {"bonds_to_the_slab_Å": {"C1–Mo(s)": [2.14, 2.21, 2.31], "H2–Mo(s)": [1.75], "C3–Mo(s)": [2.35]}, "own_bonds_Å": {"C1–C3": 1.44, "C3–C4": 1.52, "C3–C8": 1.52}, "bader_charge_e": -0.98, "bader_charges_e": {"C1": -0.67, "C3": -0.14, "C4": 0.03, "C8": 0.02}, "work_function_eV": {"clean": 4.15, "with_it": 3.94}, "d_band_centre_of_the_bonded_atoms_when_clean_eV": -0.32, "largest_move_of_a_slab_atom_Å": 0.22, "wavenumbers_cm-1": "696i 107 131 160 216 226 237 286 342 430 512 534 781 812 927 953 1000 1023 1137 1296 1338 1349 1379 1424 1430 1453 1766 2725 2877 2901 2968 2997 3038", "structure_Å": "C1 0.00 0.00 0.94; H2 -1.13 -1.04 1.42; C3 1.01 -0.31 1.91; C4 0.82 -1.41 2.94; H5 1.80 -1.76 3.31; H6 0.26 -1.03 3.81; H7 0.28 -2.27 2.53; C8 1.80 0.85 2.48; H9 1.83 1.78 1.85; H10 2.84 0.59 2.70; H11 1.32 1.21 3.42; Mo(s) -1.21 -1.25 -0.31; Mo(s) 1.66 -1.16 -0.18; Mo(s) -1.07 1.56 -0.21"}}, "run_times": ["a search for a fragment's poses with the learned potential PET-MAD (119 atoms): 650 s on 16 vCPUs (AMD EPYC).", "a search for a step's saddles with the learned potential PET-MAD (119 atoms): 569 s on 16 vCPUs (AMD EPYC).", "rev-vdW-DF2 search for a saddle and its ends in our DFT code, with the learned potential PET-MAD choosing the steps, 2 runs (119 atoms): 599 to 6,237 s each on 16 vCPUs (AMD EPYC, Intel Xeon).", "rev-vdW-DF2 relaxation of a slab in our DFT code (108 atoms): 56 s on 16 vCPUs (AMD EPYC).", "rev-vdW-DF2 single point on a slab in our DFT code, with a search for lower electronic states, 3 runs (108 to 119 atoms): 31 to 1,487 s each on 16 vCPUs (AMD EPYC, Intel Xeon).", "r²SCAN+rVV10 single point on a slab in our DFT code, with a search for lower electronic states, 2 runs (108 to 119 atoms): 213 to 227 s each on 16 vCPUs (AMD EPYC, Intel Xeon).", "optB88-vdW single point on a slab in our DFT code, with a search for lower electronic states, 2 runs (108 to 119 atoms): 64 to 95 s each on 16 vCPUs (AMD EPYC, Intel Xeon).", "RPBE single point on a slab in our DFT code, with a search for lower electronic states, 2 runs (108 to 119 atoms): 92 to 122 s each on 16 vCPUs (AMD EPYC, Intel Xeon).", "searches for saddles and their ends with a learned potential, and not DFT (119 atoms): 16 s on one shared H100.", "rev-vdW-DF2 force constants of an adsorbate by finite differences in our DFT code, 2 runs (119 atoms): 1,074 to 1,114 s each on 16 vCPUs (AMD EPYC, Intel Xeon)."]}